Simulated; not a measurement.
{"formula": "Pb2InNpO8", "space_group": "Cmmm", "property": "band gap", "method": {"name": "HSE06, without phonons or spin–orbit coupling", "program": "dft", "known_error": "We have no test on such magnets, and in our tests on four magnetic dioxides of actinides HSE06 missed the measured gap by 0.3 eV on average."}, "notes": ["Whether the gap is direct is judged in the zone of the magnetic cell, which is twice as large as the crystal's primitive cell and folds its bands.", "Spin–orbit coupling, which is left out, may narrow or close this gap.", "In our tests on 186 insulators with lead, it took 0.3 eV off the gap in the median, and up to 1.4.", "HSE06 with spin–orbit coupling isn't set up here for magnets.", "The remaining notes are on the crystal's structure and ground state.", "A partly filled 5f shell has several states in r²SCAN, and a calculation can end in one that is up to 0.1 eV per atom above the lowest, with another gap and another ranking of the magnetic orders.", "The ground state's moments on neptunium are the spins alone, without the orbital moments that spin–orbit coupling brings. The real moments on neptunium, and their order, may be quite different, or they may vanish.", "r²SCAN can give a metal moments that are too large, or that the real one lacks, and can choose the wrong order."], "structure": {"cell": {"a": 7.063, "b": 7.194, "c": 6.774}, "sites": [["Pb", "4k", 0, 0, 0.2451], ["In", "2b", 0.5, 0, 0], ["Np", "2c", 0.5, 0, 0.5], ["O", "4g", 0.2008, 0, 0], ["O", "4h", 0.201, 0, 0.5], ["O", "8n", 0, 0.3133, 0.2666]], "relaxed_in": "r²SCAN", "starting_structure": "a calculated one from the Alexandria database"}, "values": {"band_gap_eV": 0.56, "gap_type": "indirect", "least_direct_gap_eV": 1.28, "band_gap_with_spin_orbit_eV": null}, "ground_state": {"method": "r²SCAN", "program": "dft", "energy_above_hull_meV_per_atom": 83, "band_gap_eV": 0.0, "band_gap_with_spin_orbit_eV": 0.0, "magnetic_order": "antiferromagnetic"}, "notes_on_the_results": {"notes": ["HSE06's result is from a start with a U on the d or f orbitals (but none in the result), which ends 9 meV per atom below the usual start, with no atom moved.", "The structure was relaxed as a metal's, since r²SCAN leaves it no gap.", "The remaining notes are on the crystal's structure and ground state.", "The ground state's Fermi level lies about 0.5 eV above a gap of about 0.7 eV, with 2 electrons between them for every 24 atoms. r²SCAN puts the filled 5f levels of neptunium too high and the empty ones too low, which can close a gap. Such salts are usually insulators, so the real crystal may well have a gap."]}, "run_times": {"this_property": ["HSE06 single point with band energies, 2 runs (24 atoms, 50 k-points, bands at 4 k-points, spin-polarised): 12 min each on 16 vCPUs (Intel Xeon).", "PBEsol+U single point, 2 runs (24 atoms, 8 k-points, spin-polarised): 21 to 30 s each on 4 vCPUs (Intel Xeon).", "PBEsol+U search for the lowest filling of the orbitals (24 atoms, 8 k-points, spin-polarised, light settings): 4.3 min on 4 vCPUs (Intel Xeon).", "HSE06 single point (24 atoms, 50 k-points, spin-polarised): 11 min on 16 vCPUs (Intel Xeon).", "Together these used 9.8 vCPU-hours."]}}